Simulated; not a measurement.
{"formula": "C4H6NO5Rh", "space_group": "P2_1/c", "property": "relaxed structure and formation energy", "method": {"name": "r²SCAN+rVV10", "program": "dft", "known_error": "On molecular and organic crystals with hydrogen in our tests, none with a Hubbard U, it put 14 formation energies 0.1 eV per atom below their measured enthalpies, and made volumes 5% too small, on average. Its competing phases and elements may have used any of our builds. Put on one zero, their energies agreed within 0.13 meV per atom in nine of ten, but about one magnetic run in fifty ended in another state."}, "notes": ["The hull is built from a list of measured and predicted phases of these elements, in the same method. Most of those were relaxed by a learned potential and then loosely by DFT, which in a few left the potential's cell as it was.", "In our tests the cohesive energies of 22 transition metals missed by 0.4 eV per atom on average, and a compound carries its elements' errors in proportion.", "The formation energy leaves out zero-point energy, which matters with so much hydrogen.", "The cohesive energy is relative to free atoms, and not to free molecules.", "An organic compound can lie far above the hull and still keep, since its bonds change only over high barriers.", "The groups are judged by their atoms' distances, and leave out bonds to metals.", "A label such as H1 counts that element's sites, in the structure's order.", "The formation energy is relative to N₂ molecules, H₂ molecules, fcc Rh, graphite and O₂ molecules.", "Our list of phases has no other structure of this formula, so none was compared."], "caution": "Some of these results are doubtful; see the notes after them.", "values": {"formation_energy_eV_per_atom": -0.573, "energy_above_hull_meV_per_atom": 272, "cohesive_energy_eV_per_atom": 4.67, "band_gap_eV": 1.38, "gap_is_direct": true, "least_direct_gap_eV": 1.38, "density_g_per_cm3": 2.44, "volume_Å3_per_atom": 10.05, "magnetic_order": "none", "covalent_groups_of_non_metals_per_formula_unit": {"NO": 1, "C2H3O2": 2}, "dimensions_of_bonding": 0, "is_polar": false, "nearest_neighbours_Å": {"H–C": 1.09, "N–O": 1.16, "C–O": 1.27, "N–Rh": 1.92}, "neighbours": {"N": "1 O at 1.16 Å and 1 Rh at 1.92 Å (O–N–Rh 121°)", "H1, H2, H3, H4, H5 and H6": "1 C at 1.09 Å", "Rh": "1 N at 1.92 Å, 4 O at 2.04 Å and 1 Rh at 2.51 Å [RhNO₄ square pyramid; 1 more O at 2.71 Å]", "C1 and C2": "3 H at 1.09 Å and 1 C at 1.49 Å", "C3 and C4": "2 O at 1.27 Å (126° apart) and 1 C at 1.49 Å", "O1, O2, O4 and O5": "1 C at 1.27 Å and 1 Rh at 2.04 Å (C–O–Rh 119 to 123°)", "O3": "1 N at 1.16 Å"}, "lowest_mixture_of_other_formulas": [{"formula": "NH4HCO3", "space_group": "Pccn", "share_of_atoms": 0.588, "formation_energy_eV_per_atom": -0.965, "structure_is_from": "the Materials Project"}, {"formula": "CO2", "space_group": "Pa-3", "share_of_atoms": 0.132, "formation_energy_eV_per_atom": -1.384, "structure_is_from": "the Materials Project"}, {"formula": "C", "share_of_atoms": 0.132}, {"formula": "H2O", "space_group": "R-3", "share_of_atoms": 0.088, "formation_energy_eV_per_atom": -1.067, "structure_is_from": "the Materials Project"}, {"formula": "Rh", "share_of_atoms": 0.059}], "energy_above_that_mixture_meV_per_atom": 272}, "structure": {"cell": {"a": 8.019, "b": 11.106, "c": 9.055, "beta": 122.05}, "sites": [["N", "4e", 0.227, 0.0833, 0.1082], ["H", "4e", -0.0082, 0.1761, 0.5191], ["H", "4e", 0.0681, 0.0605, 0.6793], ["H", "4e", 0.1039, 0.661, 0.2887], ["H", "4e", 0.1944, 0.1982, 0.7378], ["H", "4e", 0.2356, 0.6403, 0.52], ["H", "4e", 0.347, 0.6008, 0.4031], ["Rh", "4e", 0.3803, 0.0275, 0.3441], ["C", "4e", 0.1177, 0.1338, 0.6315], ["C", "4e", 0.2471, 0.6647, 0.4092], ["C", "4e", 0.2568, 0.0857, 0.5835], ["C", "4e", 0.3344, 0.7124, 0.9381], ["O", "4e", 0.2032, 0.0923, 0.424], ["O", "4e", 0.2614, 0.6406, 0.8092], ["O", "4e", 0.2999, 0.134, 0.0443], ["O", "4e", 0.4169, 0.0406, 0.7045], ["O", "4e", 0.4766, 0.6886, 0.0913]], "relaxed_in": "r²SCAN+rVV10", "before_relaxation": {"source": "a measured one from the Crystallography Open Database", "space_group": "P2_1/c", "cell": {"a": 8.142, "b": 11.575, "c": 9.278, "beta": 123.87}, "sites": [["N", "4e", 0.2028, 0.0778, 0.1045], ["H", "4e", 0.0293, 0.1664, 0.5427], ["H", "4e", 0.0821, 0.0677, 0.6729], ["H", "4e", 0.1335, 0.6749, 0.3123], ["H", "4e", 0.2054, 0.1794, 0.7229], ["H", "4e", 0.282, 0.647, 0.4964], ["H", "4e", 0.3281, 0.6273, 0.3663], ["Rh", "4e", 0.375, 0.027, 0.3444], ["C", "4e", 0.1308, 0.1274, 0.6331], ["C", "4e", 0.2592, 0.6755, 0.4049], ["C", "4e", 0.2632, 0.0801, 0.5823], ["C", "4e", 0.3403, 0.7047, 0.9364], ["O", "4e", 0.2026, 0.0876, 0.4236], ["O", "4e", 0.2602, 0.6346, 0.8099], ["O", "4e", 0.2653, 0.1255, 0.0367], ["O", "4e", 0.4259, 0.0368, 0.7025], ["O", "4e", 0.485, 0.6823, 0.0902]]}}, "measured": ["The calculation began from the structure of COD 4112456 (Journal of the American Chemical Society, 2004, doi:10.1021/ja038471j)."], "notes_on_the_results": {"notes": ["DFT reaches this structure both by itself and after a learned potential has taken the relaxation's first steps. No distortion of lower symmetry was looked for, except any that an order of spins or orbitals brings, so the crystal may be unstable against one.", "Its volume ends 6% smaller than in the measured structure from which it began. The calculation leaves out thermal and zero-point expansion.", "The strongest bonds, judged by their lengths, form separate Rh₂C₈O₁₀N₂H₁₂ groups, and the shortest contact between those is H–O at 2.31 Å. Between atoms other than H it is C–O at 3.17 Å.", "No moments survive from a start with parallel spins.", "The band gap is direct, at Γ.", "In our tests on crystals of molecules, so narrow a gap in r²SCAN+rVV10 was typically 25 to 40% narrower than HSE06's."]}, "run_times": {"relaxation_and_ground_state": ["The learned potential PET-MAD, first guess at the structure, which DFT may not use (68 atoms): 50 s on 4 vCPUs (AMD EPYC).", "r²SCAN+rVV10 single point, 2 runs (68 atoms, spin-polarised): 21 s (12 k-points) and 37 s (16 k-points) on 16 vCPUs (Intel Xeon).", "r²SCAN+rVV10 relaxation, 4 runs (68 atoms): from 9 s (16 k-points, 2 steps) to 37 s (12 k-points, 12 steps) on 16 vCPUs, summing to 1.8 min.", "r²SCAN+rVV10 single point with band energies, 2 runs (68 atoms, 16 k-points): 16 s (bands at 6 k-points) and 37 s (bands at 69 k-points) on 16 vCPUs (Intel Xeon).", "Together these used 62 vCPU-minutes."]}}